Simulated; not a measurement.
{"series": "Loss of GeH3 from M(GeH3)Cl3 as a radical, in the gas", "what_changes": "the central atom, M", "about": "These values are gathered from the members' own records, and the series may have further members that aren't given here. A pair of members is compared in the methods that have both. The methods disagree on it if two put it in opposite orders, each by more than any stated margin, and it's otherwise too close to tell if one is within that margin. Signs are counted likewise. A percentage is null where the mean size is within the margin. Agreement between methods doesn't show that they're right.", "quantities": [{"quantity": "the reaction's enthalpy at 298 K, in kJ/mol", "methods_and_checks": [{"for": ["Ti(GeH3)Cl3", "Zr(GeH3)Cl3", "Hf(GeH3)Cl3"], "about": "Single points, in Gaussian bases, on PBE0-D3(BJ) structures, with shared vibrational and spin–orbit terms. CCSD(T) is in a triple-zeta basis, with MP2's correction to quadruple zeta. A member may never have been made. The check that follows covers only the members that are marked as within it. On 30 measured transition metals' bond enthalpies (nearly all to F, Cl or methyl, and none of them to Zr or Hf), ωB97M-V is off by a mean of 18 kJ/mol (4.8%), and passes the marks that were set beforehand."}, {"for": ["Si(GeH3)Cl3", "Ge(GeH3)Cl3", "Sn(GeH3)Cl3"], "about": "Single points, in Gaussian bases, on PBE0-D3(BJ) structures, with shared vibrational and spin–orbit terms. CCSD(T) is in a triple-zeta basis, with MP2's correction to quadruple zeta. A member may never have been made. The check that follows covers only the members that are marked as within it. On 36 measured main-group bond enthalpies (nearly all to H, halogens or alkyls, and none of them to Ga or In), ωB97M-V is off by a mean of 10 kJ/mol (3.1%), and passes the marks that were set beforehand."}], "members": [{"member": "Ti(GeH3)Cl3", "note": "ωB97M-V's reaction energy is 29 kJ/mol below CCSD(T)'s 177 (both electronic), so the main value is unsure.", "ωB97M-V": 140.2, "PBE0-D3(BJ)": 153.3, "r²SCAN-D4": 170.1, "ωB97M(2)": 166.6, "CCSD(T)": 169.4}, {"member": "Zr(GeH3)Cl3", "ωB97M-V": 218.1, "PBE0-D3(BJ)": 223.9, "r²SCAN-D4": 219.8, "ωB97M(2)": 225.8, "CCSD(T)": 230.0}, {"member": "Hf(GeH3)Cl3", "ωB97M-V": 247.2, "PBE0-D3(BJ)": 248.7, "r²SCAN-D4": 241.8, "ωB97M(2)": 255.2, "CCSD(T)": 256.5}, {"member": "Si(GeH3)Cl3", "note": "It's within the check.", "ωB97M-V": 307.6, "PBE0-D3(BJ)": 299.2, "r²SCAN-D4": 285.8, "ωB97M(2)": 313.4, "CCSD(T)": 311.3}, {"member": "Ge(GeH3)Cl3", "note": "It's within the check.", "ωB97M-V": 272.3, "PBE0-D3(BJ)": 273.0, "r²SCAN-D4": 260.7, "ωB97M(2)": 286.9, "CCSD(T)": 288.9}, {"member": "Sn(GeH3)Cl3", "note": "It's within the check.", "ωB97M-V": 253.0, "PBE0-D3(BJ)": 252.0, "r²SCAN-D4": 238.8, "ωB97M(2)": 264.8, "CCSD(T)": 263.4}], "agreement": {"margin": 4.0, "all methods": {"on_each_member's_sign": {"agree": 6, "disagree": 0}, "on_each_pair's_order": {"agree": 14, "disagree": 0, "too_close_to_tell": 1}}, "PBE0-D3(BJ) against ωB97M-V": {"on_each_member's_sign": {"agree": 6, "disagree": 0}, "on_each_pair's_order": {"agree": 14, "disagree": 0, "too_close_to_tell": 1}, "mean_difference": 1.95, "mean_absolute_difference_as_percent_of_the_mean_size": 2.1, "mean_absolute_difference_in_changes_between_members_as_percent_of_their_mean_size": 12.8}, "r²SCAN-D4 against ωB97M-V": {"on_each_member's_sign": {"agree": 6, "disagree": 0}, "on_each_pair's_order": {"agree": 14, "disagree": 0, "too_close_to_tell": 1}, "mean_difference": -3.57, "mean_absolute_difference_as_percent_of_the_mean_size": 5.9, "mean_absolute_difference_in_changes_between_members_as_percent_of_their_mean_size": 31.1}, "ωB97M(2) against ωB97M-V": {"on_each_member's_sign": {"agree": 6, "disagree": 0}, "on_each_pair's_order": {"agree": 15, "disagree": 0}, "mean_difference": 12.4, "mean_absolute_difference_as_percent_of_the_mean_size": 5.2, "mean_absolute_difference_in_changes_between_members_as_percent_of_their_mean_size": 12.7}, "CCSD(T) against ωB97M-V": {"on_each_member's_sign": {"agree": 6, "disagree": 0}, "on_each_pair's_order": {"agree": 15, "disagree": 0}, "mean_difference": 13.5, "mean_absolute_difference_as_percent_of_the_mean_size": 5.6, "mean_absolute_difference_in_changes_between_members_as_percent_of_their_mean_size": 15.0}}}, {"quantity": "the length of the bond that breaks, in Å", "methods_and_checks": ["Relaxed in PBE0-D3(BJ), in the DFT code. On 33 measured gas-phase bond lengths, PBE0-D3(BJ) is off by a mean of 0.009 Å (0.5%), and passes the marks that were set beforehand."], "members": [{"member": "Ti(GeH3)Cl3", "PBE0-D3(BJ)": 2.579}, {"member": "Zr(GeH3)Cl3", "PBE0-D3(BJ)": 2.737}, {"member": "Hf(GeH3)Cl3", "PBE0-D3(BJ)": 2.717}, {"member": "Si(GeH3)Cl3", "PBE0-D3(BJ)": 2.362}, {"member": "Ge(GeH3)Cl3", "PBE0-D3(BJ)": 2.415}, {"member": "Sn(GeH3)Cl3", "PBE0-D3(BJ)": 2.598}]}]}